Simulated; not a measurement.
{"property": "formation energy and charge levels of a defect in a 2D semiconductor or insulator", "host": "monolayer HfS₂ (1T)", "formula": "HfS2", "defect": "Ru on a site of Hf", "symbol": "Ru_Hf", "series": ["Atoms on a site of Hf, in monolayer HfS₂, with what is put in changing", "Monolayers with Ru on the site of a cation, with the host changing"], "method": "Plane-wave PAW DFT in our DFT code, on a free-standing monolayer that repeats only in its plane, with no symmetry and no vibrations. r²SCAN+rVV10 made 69 rough relaxations in a cell of 36 sites at one k-point, from different sites, remade bonds, random moves and net spins, and from the lowest neutral shapes among 120 relaxations in the learned potential PET-MAD and in another. r²SCAN+rVV10 relaxed the lowest few at each charge in the main cell of 108 sites at Γ, and HSE06, which has no dispersion here, relaxed the lowest few of those, and each charge's shape at the next. r²SCAN+rVV10 also tried HSE06's lowest. rev-vdW-DF2 relaxed only r²SCAN+rVV10's lowest, or failing that HSE06's. Each of these three functionals has its own lattice, which is held. Forces were brought under 0.025 eV/Å. The charges from −2 to +2 were tried. The screened hybrid is a single point on HSE06's structure. It is r²SCAN with a share of exact exchange that follows the sheet's calculated screening, from 10% at short range to 100% at long range. Spin–orbit coupling is only in the values that name it, which are single points with any moment along the normal. Each listed charge's lowest state in the main cell was tested by our DFT code's search for lower electronic states. A charged cell is corrected to a lone defect by our own form of the dielectric-slab correction (after Komsa and others, Phys. Rev. X 4, 031044), with r²SCAN+rVV10's static polarisabilities and the far atoms' potentials.", "lab_check_and_known_error": "This kind missed its lab check for levels, sites and ionisation energies, and passed it for the type of doping. The levels were measured by tunnelling in Mo and W dichalcogenides on substrates, while these sheets are free, and are themselves uncertain by 0.1 to 0.35 eV. With spin–orbit shifts added, HSE06's one-electron levels missed 21 measured depths by 0.30 eV on average (14% of the gap, against a mark of 10%), mostly by being shallower, and ordered 87% of clearly different pairs rightly. Its charge transition levels missed 12 by 0.29 eV (15%), the screened hybrid's by 0.27 (14%), and both ordered only 55% rightly. HSE06 had the measured type of doping in 24 of 26 cases, and the site, shape or spin in 10 of 14, some of them measured on thicker crystals, and two hosts' ionisation energies missed by 3% on average. Before doubtful measurements were set aside those were 25 of 29, 10 of 15 and, for three hosts, 6%. No formation energy was checked against a measurement. In r²SCAN+rVV10, and mostly in Mo and W dichalcogenides, a cell about twice as large moved formation energies and levels by 0.02 eV on average (under 1% of the mean energy or gap), though a shallow carrier's can move by 0.2. In that functional VASP repeated 49 formation energies to 0.02 eV on average (0.7% of their mean size), and 99 levels to under 0.01 eV (0.3% of the gap). In 59 cases from across this kind, a search with three times the starts found an HSE06 state that was over 0.1 eV lower (4% of a typical gap) at 10 of 195 charges, by up to 0.85 eV, though at none in a Mo or W dichalcogenide.", "definitions": "A defect counts as named while its guests stay near their sites and no other atom leaves its own by most of a bond. Other defects of the same atoms, such as swaps, weren't searched in full. Charge transition levels are thermodynamic, between the lowest shapes and spins found at each charge, and include the weakly screened energy of charging a sheet in vacuum. Of the band gaps, only the screened hybrid's and G₀W₀'s have that energy too, so a level just beyond another method's edge (a negative depth) can be inside a free sheet's gap. The screened hybrid's depths can be a few tenths of an eV too large, as its gap is mostly wider than G₀W₀'s and lacks spin–orbit coupling. A substrate or a dielectric would narrow the gap, and make donors and acceptors shallower. A carrier spreads over the cell if its mean weight on the outer half of the atoms is over 60% of that on all. A charge that is only such a carrier isn't counted, and a method that doesn't hold a charge has no value for its levels. A defect that is positive at mid-gap acts as a donor, and one that is negative as an acceptor, while a neutral one may still be a deep trap. There two charges are given where a level lies within 0.1 eV, and a neutral defect's spread carrier counts as given up. The screening length is 2π times the in-plane polarisability. One-electron levels are Kohn–Sham eigenvalues above that method's valence band, aligned by the far atoms with no charge correction. They're among the ten bands on either side of the last filled one, less those that spread over the cell. Without spin or spin–orbit coupling each holds two electrons. HSE06's solid reservoirs have r²SCAN+rVV10's cells, which are scaled to its own minimum unless they hold layers, chains or molecules. In a limit that is rich in one of the host's elements, the monolayer sets the other's, and no further compound is considered. A method in which the monolayer is unstable against its elements has no such limits. Heights count from the bent sheet, and nearest atoms are in Å from the defect's middle, with z along the normal. Moments are Hirshfeld's. A small v is a vacancy.", "notes": ["HSE06 suits metals poorly, so its formation energies that rest on metallic Ru are less sure, though the levels don't rest on that. In HSE06, r²SCAN+rVV10 and rev-vdW-DF2 that metal has a cohesion of about 5.3, 6.7 and 7.2 eV an atom.", "Ru_Hf(+2) fits the model of its charge poorly, so its correction is less sure.", "In HSE06 the charge +1 is stable over less than 0.15 eV, which is within the method's error."], "host_values": {"lattice_constants_Å": {"HSE06": [3.649], "r²SCAN+rVV10": [3.633], "rev-vdW-DF2": [3.629]}, "bonds_in_HSE06_Å": {"Hf–S": [2.55]}, "band_gap_eV": {"HSE06": 2.18, "screened hybrid": 3.05, "r²SCAN+rVV10": 1.63, "rev-vdW-DF2": 1.22, "r²SCAN+rVV10 with spin–orbit coupling": 1.56, "G₀W₀ from r²SCAN, on HSE06's structure": 3.04}, "valence_band_from_the_vacuum_eV": {"HSE06": -7.06, "screened hybrid": -7.5, "r²SCAN+rVV10": -6.71, "rev-vdW-DF2": -6.52, "r²SCAN+rVV10 with spin–orbit coupling": -6.64}, "static_screening_length_in_r²SCAN+rVV10_Å": 101.8, "carriers_trapped_by_the_perfect_sheet": {"about": "In the same cells and methods, the sheet with no defect was searched for a pair of holes or of electrons that traps itself, from joined atoms and broken bonds, and in HSE06 for a single carrier, from a few distortions. A positive depth means that they are lower trapped than in the band, and a negative one that the state is metastable. No barrier to trapping was calculated, and none of this was checked against a measurement.", "states": [{"carriers": "two holes", "structure_in_HSE06": "Of the host's atoms, these have drawn together: S–S from 3.65 to 2.09 Å. Of the host's atoms, these have drawn apart: Hf–S from 2.55 to 3.66 Å (×2). The sheet bends by 0.2 Å across the cell.", "transition": "(+2/0)", "above_the_valence_band_eV": {"HSE06": -0.27, "screened hybrid": 0.06, "r²SCAN+rVV10": -0.7}}]}, "formation_energy_eV_per_formula_unit": {"HSE06": -5.32, "r²SCAN+rVV10": -5.21, "rev-vdW-DF2": -4.72}}, "formation_energy_when_neutral_eV": {"from hcp Ru and hcp Hf": {"HSE06": 4.97, "r²SCAN+rVV10": 5.27, "rev-vdW-DF2": 5.02}, "on the two limits": "They are lower bounds, since a guest's own compounds with the host's elements may form first, which can raise them by several eV.", "Hf-rich, with Ru from hcp Ru": {"HSE06": 4.97, "r²SCAN+rVV10": 5.27, "rev-vdW-DF2": 5.02}, "S-rich, with Ru from hcp Ru": {"HSE06": -0.34, "r²SCAN+rVV10": 0.07, "rev-vdW-DF2": 0.3}}, "charge_with_the_Fermi_level_at_mid_gap": {"HSE06": "-1", "screened hybrid": "-1", "r²SCAN+rVV10": "-1", "rev-vdW-DF2": "-1"}, "charges_stable_within_the_gap": {"HSE06": [1, 0, -1, -2], "screened hybrid": [1, 0, -1, -2]}, "charge_transition_levels": [{"transition": "(+2/+1)", "caution": "Some of these results are doubtful; see the notes after them.", "from_the_vacuum_eV": {"HSE06": -7.4, "screened hybrid": -7.65, "r²SCAN+rVV10": -7.79, "rev-vdW-DF2": -7.65, "r²SCAN+rVV10 with spin–orbit coupling": -7.79}, "above_the_valence_band_eV": {"HSE06": -0.34, "screened hybrid": -0.15, "r²SCAN+rVV10": -1.09, "rev-vdW-DF2": -1.13, "r²SCAN+rVV10 with spin–orbit coupling": -1.15}, "below_the_conduction_band_eV": {"HSE06": 2.52, "screened hybrid": 3.21, "r²SCAN+rVV10": 2.71, "rev-vdW-DF2": 2.35, "r²SCAN+rVV10 with spin–orbit coupling": 2.72}, "notes_on_the_results": {"caution": ["In HSE06 and the screened hybrid the perfect sheet's own level for trapped holes is deeper than this one or within 0.2 eV of it, so in this step the defect holds them little better, if at all. At the charge +2 the carrier is lower when spread over the cell in r²SCAN+rVV10, where a higher state that holds it is counted."]}}, {"transition": "(+1/0)", "from_the_vacuum_eV": {"HSE06": -6.99, "screened hybrid": -6.92, "r²SCAN+rVV10": -6.71, "rev-vdW-DF2": -6.64, "r²SCAN+rVV10 with spin–orbit coupling": -6.71}, "above_the_valence_band_eV": {"HSE06": 0.07, "screened hybrid": 0.58, "r²SCAN+rVV10": -0.01, "rev-vdW-DF2": -0.13, "r²SCAN+rVV10 with spin–orbit coupling": -0.07}, "below_the_conduction_band_eV": {"HSE06": 2.12, "screened hybrid": 2.48, "r²SCAN+rVV10": 1.63, "rev-vdW-DF2": 1.35, "r²SCAN+rVV10 with spin–orbit coupling": 1.63}}, {"transition": "(0/-1)", "from_the_vacuum_eV": {"HSE06": -6.14, "screened hybrid": -6.12, "r²SCAN+rVV10": -6.01, "rev-vdW-DF2": -6.06, "r²SCAN+rVV10 with spin–orbit coupling": -6.01}, "above_the_valence_band_eV": {"HSE06": 0.92, "screened hybrid": 1.38, "r²SCAN+rVV10": 0.7, "rev-vdW-DF2": 0.46, "r²SCAN+rVV10 with spin–orbit coupling": 0.63}, "below_the_conduction_band_eV": {"HSE06": 1.26, "screened hybrid": 1.68, "r²SCAN+rVV10": 0.93, "rev-vdW-DF2": 0.76, "r²SCAN+rVV10 with spin–orbit coupling": 0.93}}, {"transition": "(-1/-2)", "from_the_vacuum_eV": {"HSE06": -5.16, "screened hybrid": -5.18, "r²SCAN+rVV10": -5.25, "rev-vdW-DF2": -5.52, "r²SCAN+rVV10 with spin–orbit coupling": -5.24}, "above_the_valence_band_eV": {"HSE06": 1.9, "screened hybrid": 2.31, "r²SCAN+rVV10": 1.46, "rev-vdW-DF2": 1.0, "r²SCAN+rVV10 with spin–orbit coupling": 1.4}, "below_the_conduction_band_eV": {"HSE06": 0.28, "screened hybrid": 0.74, "r²SCAN+rVV10": 0.16, "rev-vdW-DF2": 0.22, "r²SCAN+rVV10 with spin–orbit coupling": 0.16}}], "agreement_of_the_methods": "HSE06, r²SCAN+rVV10 and rev-vdW-DF2 agree on the sign of the formation energy from the elements, and span 0.30 eV, or 6% of the largest. HSE06, screened hybrid, r²SCAN+rVV10 and rev-vdW-DF2 agree on its charge at mid-gap. From the vacuum, the 4 functionals' (+2/+1) levels span 0.39 eV, or 18% of HSE06's gap. From the vacuum, the 4 functionals' (+1/0) levels span 0.35 eV, or 16% of HSE06's gap. From the vacuum, the 4 functionals' (0/-1) levels span 0.13 eV, or 6% of HSE06's gap. From the vacuum, the 4 functionals' (-1/-2) levels span 0.36 eV, or 16% of HSE06's gap.", "states": [{"charge": 2, "method": "HSE06", "net_spin_μB": 2, "structure": "One Ru lies 0.22 Å sideways from a site of Hf, with 6 S at 2.35, 2.39, 2.41, 2.43 and 2.46 (×2) Å and 5 Hf at 3.36, 3.51, 3.62, 3.72 and 3.74 Å. Around a taken site of Hf, S–S has closed from 3.65 to 3.16 Å. Of the host's atoms, these have drawn together: S–S from 3.65 to 2.09 Å. Of the host's atoms, these have drawn apart: Hf–S from 2.55 to 3.54 Å and Hf–S from 2.55 to 3.81 Å. The sheet bends by 0.2 Å across the cell.", "largest_moments_μB": ["Ru 1.46", "S 0.11", "S 0.10"], "Bader_charges_e": ["Ru +0.97"], "one_electron_levels_in_the_gap_eV": {"HSE06": ["1.23: down, empty, 51% on Ru, 36% on S, 13% on Hf", "1.37: down, empty, 58% on Ru, 31% on S, 10% on Hf"], "r²SCAN+rVV10 with spin–orbit coupling": ["0.48: empty", "0.57: empty"]}, "charge_correction_eV": 1.85, "nearest_atoms": ["Ru 0.00 0.00 -0.03", "S 1.87 1.00 -1.30", "S 1.38 -1.32 1.44", "S -1.73 -0.79 1.35", "S 0.15 2.02 1.38", "S 0.11 -1.84 -1.55", "S -1.57 1.15 -1.48", "Hf -1.70 -2.90 -0.08", "Hf -3.51 0.18 -0.18", "Hf 1.98 3.18 0.03", "S 0.44 -3.18 1.58", "Hf -1.62 3.23 -0.02", "Hf 2.08 -3.06 -0.41", "Hf 4.04 0.23 -0.29"], "next_states_found": [{"higher_by_eV": {"HSE06": 0.03}, "net_spin_μB": 2, "structure": "One Ru lies 0.13 Å along the normal and 0.08 Å sideways from a site of Hf, with 6 S at 2.35 (×2), 2.39 (×2) and 2.44 (×2) Å and 4 Hf at 3.56 (×2) and 3.79 (×2) Å. Of the host's atoms, these have drawn together: S–S from 3.65 to 2.04 Å. Of the host's atoms, these have drawn apart: Hf–S from 2.55 to 3.64 Å (×2)."}, {"higher_by_eV": {"HSE06": 0.67}, "net_spin_μB": 0, "structure": "One Ru lies 0.41 Å along the normal and 0.35 Å sideways from a site of Hf, with 6 S at 2.15, 2.30 (×2), 2.37 (×2) and 2.75 Å and 4 Hf at 3.50 (×2) and 3.74 (×2) Å. Around a taken site of Hf, S–S has closed from 3.65 to 3.17 Å."}]}, {"charge": 1, "method": "HSE06", "net_spin_μB": 3, "structure": "One Ru lies 0.18 Å along the normal from a site of Hf, with 6 S at 2.33 (×2), 2.34 and 2.48 (×3) Å and 6 Hf at 3.66 Å.", "largest_moments_μB": ["Ru 1.89", "S 0.22", "S 0.21", "S 0.20"], "Bader_charges_e": ["Ru +1.09"], "one_electron_levels_in_the_gap_eV": {"HSE06": ["0.88 (×2): down, empty, 52% on Ru, 39% on S, 9% on Hf", "0.96: down, empty, 51% on Ru, 41% on S, 8% on Hf"], "r²SCAN+rVV10 with spin–orbit coupling": ["0.22: empty", "0.30 (×2): empty"]}, "charge_correction_eV": 0.47, "nearest_atoms": ["Ru 0.00 0.00 -0.16", "S 0.00 -1.98 -1.37", "S 1.72 1.00 -1.37", "S -1.73 1.00 -1.38", "S 1.67 -0.96 1.38", "S -1.69 -0.96 1.38", "S -0.01 1.95 1.38", "Hf -1.81 3.18 0.06", "Hf -3.65 -0.01 0.06", "Hf 1.80 3.18 0.07", "Hf 1.84 -3.15 0.07", "Hf 3.65 -0.01 0.07", "Hf -1.85 -3.15 0.07"], "next_states_found": [{"higher_by_eV": {"HSE06": 0.37}, "net_spin_μB": 1, "structure": "One Ru lies 0.25 Å along the normal from a site of Hf, with 6 S at 2.30 (×3), 2.50 (×2) and 2.51 Å and 6 Hf at 3.67 (×4) and 3.68 (×2) Å."}, {"higher_by_eV": {"HSE06": 0.38}, "net_spin_μB": 1, "structure": "One S lies 0.26 Å outwards and 0.99 Å sideways from a site of S, with 1 S at 2.10 Å and 2 Hf at 2.57 and 2.70 Å. From it, that site's other neighbours are 1 Hf at 3.81 Å. One Ru lies 0.24 Å sideways from a site of Hf, with 6 S at 2.37, 2.42, 2.44 (×2) and 2.49 (×2) Å and 5 Hf at 3.17, 3.45, 3.58, 3.69 and 3.71 Å. Around a taken site of Hf, S–S has closed from 3.65 to 3.21 Å. Those two sites are 4.45 Å apart. Of the host's atoms, these have drawn apart: Hf–S from 2.55 to 3.47 Å. The sheet bends by 0.2 Å across the cell."}]}, {"charge": 0, "method": "HSE06", "net_spin_μB": 2, "structure": "One Ru lies on a site of Hf, with 6 S at 2.40 (×2) and 2.45 (×4) Å and 6 Hf at 3.58 (×2) and 3.61 (×4) Å.", "largest_moments_μB": ["Ru 1.54", "S 0.10", "S 0.10"], "Bader_charges_e": ["Ru +1.02"], "one_electron_levels_in_the_gap_eV": {"HSE06": ["1.35: down, empty, 57% on Ru, 32% on S, 11% on Hf", "1.41: down, empty, 58% on Ru, 31% on S, 12% on Hf"], "r²SCAN+rVV10 with spin–orbit coupling": ["0.06: filled", "0.55: empty", "0.63: empty"]}, "nearest_atoms": ["Ru 0.00 0.00 0.00", "S 1.71 -0.98 1.36", "S -1.71 0.99 -1.36", "S -0.01 -1.99 -1.42", "S 1.72 1.00 -1.42", "S 0.01 1.99 1.42", "S -1.72 -1.00 1.42", "Hf -1.79 -3.10 0.00", "Hf 1.79 3.10 0.00", "Hf -1.80 3.13 0.05", "Hf 1.80 -3.13 -0.05", "Hf 3.61 0.01 -0.05", "Hf -3.61 -0.01 0.05"]}, {"charge": -1, "method": "HSE06", "net_spin_μB": 1, "structure": "One Ru lies on a site of Hf, with 6 S at 2.47 Å and 6 Hf at 3.55 Å.", "largest_moments_μB": ["Ru 0.87"], "Bader_charges_e": ["Ru +0.84"], "one_electron_levels_in_the_gap_eV": {"HSE06": ["0.18 (×2): down, filled, 47% on Ru, 45% on S, 9% on Hf", "1.90: down, empty, 45% on Ru, 32% on S, 23% on Hf"], "r²SCAN+rVV10 with spin–orbit coupling": ["0.02: filled", "0.09: filled", "0.30: filled", "0.37: filled", "0.97: empty"]}, "charge_correction_eV": 0.47, "nearest_atoms": ["Ru 0.00 0.00 0.00", "S 1.74 -1.01 1.42", "S -1.74 1.01 -1.42", "S 0.00 -2.01 -1.42", "S 1.74 1.00 -1.43", "S 0.00 2.01 1.43", "S -1.74 -1.00 1.43", "Hf -1.77 -3.06 0.01", "Hf 1.77 3.07 0.00", "Hf -1.77 3.07 0.00", "Hf 3.55 0.00 0.00", "Hf -3.55 0.00 0.01", "Hf 1.78 -3.07 0.00"]}, {"charge": -2, "method": "HSE06", "net_spin_μB": 0, "structure": "One Ru lies on a site of Hf, with 6 S at 2.49 Å and 6 Hf at 3.46 (×3) and 3.48 (×3) Å.", "Bader_charges_e": ["Ru +0.62"], "one_electron_levels_in_the_gap_eV": {"HSE06": ["0.52 (×2): filled, 55% on Ru, 36% on S, 10% on Hf", "0.57: filled, 60% on Ru, 31% on S, 9% on Hf"], "r²SCAN+rVV10 with spin–orbit coupling": ["0.52 (×4): filled", "0.65 (×2): filled"]}, "charge_correction_eV": 1.91, "nearest_atoms": ["Ru 0.00 0.00 0.00", "S -1.74 1.01 -1.46", "S -0.01 2.02 1.47", "S 1.73 -0.99 1.48", "S -0.01 -2.00 -1.48", "S 1.73 1.02 -1.47", "S -1.75 -0.99 1.47", "Hf 1.72 -2.98 0.00", "Hf -1.74 -2.98 0.00", "Hf 3.46 0.01 0.00", "Hf 1.73 3.02 0.00", "Hf -3.48 0.01 0.00", "Hf -1.74 3.02 0.00"]}], "lowest_neutral_shapes_of_the_search": [{"method": "r²SCAN+rVV10, roughly, in the small cell", "above_the_lowest_eV": 0.0, "net_spin_μB": 2, "structure": "One Ru lies on a site of Hf, with 6 S at 2.41 (×2) and 2.45 (×4) Å and 6 Hf at 3.56 (×2) and 3.61 (×4) Å."}, {"method": "r²SCAN+rVV10, roughly, in the small cell", "above_the_lowest_eV": 1.42, "net_spin_μB": 0, "structure": "One Ru lies 0.58 Å sideways from a site of Hf, with 6 S at 2.37 (×2), 2.42 (×2) and 2.50 (×2) Å and 3 Hf at 2.95 and 3.23 (×2) Å. Of the host's atoms, these have drawn together: S–S from 3.56 to 2.19 Å. The sheet bends by 0.2 Å across the cell."}], "run_times": ["r²SCAN+rVV10 single point in our DFT code (36 atoms): 14 s on 4 vCPUs (AMD EPYC).", "r²SCAN+rVV10 rough relaxations of the search, up to eight in turn, in our DFT code, 17 runs (36 atoms): 58 to 1,969 s each on 4 vCPUs (AMD EPYC, Intel Xeon).", "relaxations with a learned potential, and not DFT (36 atoms): 8 s on one shared H100.", "relaxations with the learned potential PET-MAD, and not DFT (36 atoms): 51 s on 16 vCPUs (Intel Xeon).", "r²SCAN+rVV10 single point in our DFT code, 7 runs (108 atoms): 43 to 220 s each on 16 vCPUs (AMD EPYC, AMD EPYC 9755, Intel Xeon).", "r²SCAN+rVV10 relaxation in our DFT code, 12 runs (108 atoms): 90 to 556 s each on 16 vCPUs (AMD EPYC, Intel Xeon).", "HSE06 single point in our DFT code (108 atoms): 17 s on one H200.", "HSE06 relaxation in our DFT code, 7 runs (108 atoms): 346 to 1,866 s each on 16 vCPUs (AMD EPYC, AMD EPYC 9755, Intel Xeon).", "HSE06 relaxation in our DFT code, 4 runs (108 atoms): 18 to 27 s each on one H200.", "HSE06 search for a lower electronic state in our DFT code, 2 runs (108 atoms): 55 s each on one H100.", "r²SCAN+rVV10 search for a lower electronic state in our DFT code, 6 runs (108 atoms): 400 to 720 s each on 16 vCPUs (AMD EPYC, AMD EPYC 9755, Intel Xeon).", "screened hybrid single point in our DFT code (108 atoms): 38 s on one H200.", "screened hybrid single point with a search for a lower electronic state in our DFT code, 5 runs (108 atoms): 51 to 235 s each on one H100.", "rev-vdW-DF2 single point in our DFT code (108 atoms): 30 s on 16 vCPUs (AMD EPYC).", "rev-vdW-DF2 relaxation with a search for a lower electronic state in our DFT code, 5 runs (108 atoms): 82 to 915 s each on 16 vCPUs (AMD EPYC, Intel Xeon).", "r²SCAN+rVV10 spin–orbit single point in our DFT code (108 atoms): 22 s on one H100.", "r²SCAN+rVV10 spin–orbit single point with a search for a lower electronic state in our DFT code, 5 runs (108 atoms): 33 to 98 s each on one H100.", "HSE06 search for a lower electronic state in our DFT code, 4 runs (108 atoms): 1,742 to 5,426 s each on 16 vCPUs (AMD EPYC, AMD EPYC 9755, Intel Xeon)."]}